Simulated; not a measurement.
{"formula": "HgCd3O4", "space_group": "Pmn2_1", "property": "lattice thermal conductivity", "of": {"temperature_K": 600}, "method": {"name": "the phonons' Boltzmann equation with three-phonon, four-phonon and isotope scattering but none by electrons, and wave-like tunnelling between branches, on forces from r²SCAN", "program": "The DFT code, phono3py 4.13 and FourPhonon 1.3, with our own scripts for the force constants", "known_error": "In our tests near 300 K, some in PBEsol, crystals that were too anharmonic for this method or had imaginary modes came out at 0.3 to 4 times the measured value."}, "notes": ["Hg and Cd are ordered here on sites with like surroundings, over which a real sample may mix them at random. The conductivity is the ordered model's. Scattering by disorder is left out, so the disordered alloy's may be several times lower, above all where it mixes unlike masses.", "In r²SCAN the crystal has no gap, or one of under 0.1 eV. Heat that electrons carry, which is most of a good metal's, is left out, and so is their scattering of phonons. In our test, InAs, InSb and black phosphorus, whose calculated gaps are under 0.1 eV, came within 13% of their measured conductivities. Cu, TiC and θ-TaN came within 15% of the lattice's part in published calculations that have that scattering, but W was 4 times as high. Al was about 2 to 3.5 times as high as published even without it. TiN, HfN, TaC and NbC, which were checked for their high values, were 4 to 9 times as high as published lattice parts.", "An element's sites are numbered in the order in which the structure lists them.", "The supercells' electrons are smeared by 0.2 eV, which weakens any anomaly that comes from the Fermi surface.", "Wavevectors q are in the reciprocal axes of the conventional cell.", "The values leave out spin–orbit coupling."], "caution": "Some of these results are doubtful; see the notes after them.", "structure": {"cell": {"a": 7.36, "b": 6.37, "c": 5.66}, "sites": [["Hg", "2a", 0, 0.1674, 0], ["Cd", "2a", 0, 0.835, 0.4926], ["Cd", "4b", 0.2489, 0.3326, 0.4929], ["O", "2a", 0, 0.1661, 0.589], ["O", "2a", 0, 0.8243, 0.1002], ["O", "4b", 0.2434, 0.6626, 0.6007]], "relaxed_in": "r²SCAN", "starting_structure": "a calculated one from the Alexandria database"}, "values": {"conductivity_W_per_m_K": null}, "ground_state": {"method": "r²SCAN", "program": "dft", "energy_above_hull_meV_per_atom": 113, "magnetic_order": "none"}, "notes_on_the_results": {"notes": ["The conductivity isn't settled, since in displacements as large as thermal motion's at 600 K the cubic forces are 37.5% of the harmonic ones, and we trust force constants of the lattice at rest only up to 30%. The fitted force constants give no imaginary phonon.", "Its phonons' widths are on average 9.3% of their frequencies, where we trust this perturbation theory only up to 8%. Without four-phonon scattering, whose calculated rates are unsure once they are so high, the mean width would be 5.0%. The solution itself came to 0.99 W/(m K), as a mean over directions. That and the figures below may be far off, and count as no values. In our tests, crystals that were too anharmonic mostly came out at 0.4 to 0.9 times their measured conductivities, but CuI at 4 times. The force constants were fitted to the forces in 86 randomly displaced supercells, without the long-range forces of Born charges, which need a gap.", "By direction, the solution came to 0.93 W/(m K) along a, 0.84 along b and 1.19 along c.", "The heat capacity is 2.40 MJ/(m³ K). In displacements as large as classical thermal motion's, the cubic forces are 37% of the harmonic ones. The strongest bonds set that figure, which says little of a loosely held atom. Over all the modes, most of which carry little heat, the phonons' widths are on average 9.3% of their frequencies, and would be 5.0% without four-phonon scattering. Four-phonon collisions make 34% of the scattering of those that carry the heat.", "Half of the heat is carried by phonons below 72 cm⁻¹, and nine tenths below 153, in a spectrum that reaches 472 and whose widest gap runs from 172 to 268. Half is carried by free paths of over 1.8 nm, in modes that hold 7.2% of the heat capacity. Half is carried by phonons that are faster than 1.3 km/s, and half by those that live longer than 1.3 ps. These medians follow whichever modes still carry the heat, so more scattering can raise them.", "By frequency, in steps of 20 cm⁻¹ from zero, the shares of the heat are 11, 17, 12, 17, 12, 8, 7, 9 and 2%, with 5% above 180. By branch, counted from the lowest at each wavevector, the first 6 carry 7, 12, 5, 4, 2 and 1%, and the other 42 together 69%.", "These are the 8 modes with the largest shares of the heat on this mesh of 441 wavevectors, each with its number of equivalent wavevectors, its frequency, speed and lifetime, and their joint share: branch 3 at q = (1/7, 0, 0), ×2, 26 cm⁻¹, 3.8 km/s, 4.7 ps, 1.3%; branch 2 at q = (0, 1/7, 0), ×2, 11 cm⁻¹, 1.5 km/s, 22 ps, 1.2%; branch 2 at q = (1/7, 1/7, 0), ×4, 14 cm⁻¹, 1.5 km/s, 13 ps, 1.2%; branch 3 at q = (0, 0, 1/9), ×2, 22 cm⁻¹, 3.4 km/s, 4.5 ps, 1.1%; branch 4 at q = (0, 1/7, 0), ×2, 31 cm⁻¹, 3.8 km/s, 3.0 ps, 1.1%; branch 2 at q = (1/7, 1/7, 2/9), ×8, 21 cm⁻¹, 1.8 km/s, 4.9 ps, 0.9%; branch 4 at q = (1/7, 0, 1/9), ×4, 34 cm⁻¹, 3.3 km/s, 2.1 ps, 0.8%; branch 2 at q = (1/7, 1/7, 1/9), ×8, 14 cm⁻¹, 1.2 km/s, 7.0 ps, 0.7%. The modes nearest Γ also stand for the longer waves that the mesh misses, so their shares, and those of the lowest frequencies, depend on the mesh. The four-phonon rates are sampled at random, so the lifetime and share of a mode that is scattered mostly that way can be far off.", "It would be 46% higher without four-phonon scattering, the same with one isotope of each element, and 2% lower by relaxation times, which treat every collision as resisting the flow. Tunnelling between modes gives 37% of it, or 0.37 W/(m K), which is left out of the shares of the heat above. Our own correction for the longest sound waves, which phono3py's mesh samples poorly, gives 3% of the conductivity. In grains of 100 nm, whose walls scatter every phonon, it is 0.96 W/(m K), or 97% as much. That includes 0.37 W/(m K) of tunnelling, which was calculated again with the walls' scattering added to the modes' widths. Of the heat in those grains, tunnelling aside, half is carried below 74 cm⁻¹ and nine tenths below 154, and the lowest three branches carry 22%. With tunnelling, the conductivity within such a grain is 0.91 W/(m K) along a, 0.82 along b and 1.16 along c. Tunnelling isn't calculated again for the mean values without four-phonon scattering and with one isotope of each element, but is held at 0.37 W/(m K).", "By the fitted force constants, the lowest optical mode at Γ is 28 cm⁻¹, moving the atoms mostly along a, with 59% of its kinetic energy on Hg and 35% on Cd (18% on Cd1 and 17% on Cd2); and the lowest mode of the waves that double the cell, at q = (0, 1/2, 0), is 17 cm⁻¹, moving the atoms mostly along a, with 60% of its kinetic energy on Hg and 33% on Cd (25% on Cd2). Under 40 cm⁻¹ the fit can be off by tens of cm⁻¹, and can hide a weak instability. A mode can be low because its atoms are heavy, so these shares needn't show which atom is held most loosely.", "At 600 K its phonons are strongly damped. Heat then also shifts their frequencies, which is left out, and can change the value by a third or more.", "A separate calculation of its harmonic spectrum, by frozen waves, found no imaginary mode at its own wavevectors.", "The remaining notes are on the crystal's structure and ground state.", "The ground state's bands, in r²SCAN, touch or overlap only slightly, and that functional can close a real gap."]}, "run_times": {"this_property": ["Drawing of randomly displaced supercells: 2 s on 4 vCPUs (Intel Xeon).", "r²SCAN single point, 90 runs: from 20 s (48 atoms, 30 k-points) to 2.6 min (80 atoms, 18 k-points) on 16 vCPUs, summing to 74 min.", "phono3py and FourPhonon, phonon Boltzmann transport with three-phonon scattering and randomly sampled four-phonon processes, after a fit of force constants to given forces (16 atoms, 441 three-phonon q-points): 2.5 min on 16 vCPUs (AMD EPYC).", "Together these used 20 vCPU-hours."]}}